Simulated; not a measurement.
{"formula": "C17H18O5", "space_group": "C2", "property": "band gap", "method": {"name": "HSE06, without phonons or spin–orbit coupling, but for the values that name the coupling", "program": "dft", "known_error": ""}, "notes": ["HSE06's band edges were sought on its k-mesh, at points where the ground state's bands lie at or near their edges, and where its own levels pointed to a narrower gap. So a place that symmetry doesn't fix is usually taken from those bands, and is only rough.", "Coordinates of k are in the reciprocal axes of the conventional cell."], "structure": {"cell": {"a": 22.765, "b": 5.249, "c": 11.945, "beta": 90.88}, "sites": [["C", "4c", 0.0033, -0.0111, 0.2214], ["C", "4c", 0.0304, 0.8234, 0.8609], ["C", "4c", 0.0358, 0.1903, 0.7268], ["C", "4c", 0.0563, 0.1109, 0.1671], ["C", "4c", 0.0675, 0.8841, 0.3778], ["C", "4c", 0.0772, 0.7296, 0.4713], ["C", "4c", 0.0987, 0.2413, 0.2483], ["C", "4c", 0.1042, 0.094, 0.3564], ["C", "4c", 0.1226, 0.7884, 0.5446], ["C", "4c", 0.1513, 0.0172, 0.1155], ["C", "4c", 0.1491, 0.1485, 0.432], ["C", "4c", 0.1594, 1, 0.5277], ["C", "4c", 0.1661, 0.1075, -0.001], ["C", "4c", 0.1718, 0.6845, 0.719], ["C", "4c", 0.1922, 0.8123, 0.1586], ["C", "4c", 0.2044, 0.0475, 0.6093], ["C", "4c", 0.2109, 0.8952, 0.7003], ["H", "4c", 0.0019, 0.6752, 0.8937], ["H", "4c", 0.0116, 0.3135, 0.6686], ["H", "4c", 0.0469, 0.9371, 0.931], ["H", "4c", 0.0406, 0.2473, 0.1032], ["H", "4c", 0.0555, 0.3106, 0.7915], ["H", "4c", 0.0496, 0.5659, 0.4865], ["H", "4c", 0.0714, 0.0989, 0.6821], ["H", "4c", 0.0678, 0.7352, 0.8204], ["H", "4c", 0.0879, 0.4414, 0.2623], ["H", "4c", 0.1346, 0.25, 0.9694], ["H", "4c", 0.1662, -0.0535, 0.9412], ["H", "4c", 0.1782, 0.3075, 0.4152], ["H", "4c", 0.1797, 0.7569, 0.2431], ["H", "4c", 0.189, 0.6448, 0.105], ["H", "4c", 0.2096, 0.1946, 0.0001], ["H", "4c", 0.2373, 0.8826, 0.16], ["H", "4c", 0.2335, 0.2096, 0.5978], ["H", "4c", 0.2446, 0.925, 0.7635], ["O", "4c", 0.0229, 0.8134, 0.3095], ["O", "4c", 0.0923, 0.9207, 0.1192], ["O", "4c", 0.1296, 0.6357, 0.6358], ["O", "4c", 0.1522, 0.236, 0.1883], ["O", "4c", 0.1712, 0.5453, 0.7999]], "relaxed_in": "r²SCAN+rVV10", "starting_structure": "a measured one from the Crystallography Open Database"}, "values": {"band_gap_eV": 3.69, "gap_type": "indirect, but nearly direct", "valence_top_at": "near k = (1, 0.2, 0)", "conduction_bottom_at": "near k = (0, 0.43, 0.5)", "least_direct_gap_eV": 3.7, "least_direct_gap_at": "near k = (0, 0.43, 0.08)", "band_gap_with_spin_orbit_eV": 3.69}, "ground_state": {"method": "r²SCAN+rVV10", "program": "dft", "energy_above_hull_meV_per_atom": 192, "band_gap_eV": 2.95, "magnetic_order": "none"}, "notes_on_the_results": {"notes": ["Spin–orbit coupling doesn't change the gap in r²SCAN on this structure, and so is taken not to change HSE06's."]}, "run_times": {"this_property": ["HSE06 single point with band energies (80 atoms, 25 k-points, bands at 8 k-points): 2.8 min on 32 vCPUs (Intel Xeon).", "r²SCAN single point, 2 runs (80 atoms): 28 s (25 k-points) and 58 s (80 k-points) on 16 vCPUs (Intel Xeon).", "r²SCAN single point with band energies, 2 runs (80 atoms, 25 k-points): 44 s (bands at 29 k-points) and 59 s (bands at 25 k-points) on 16 vCPUs (Intel Xeon).", "r²SCAN+SOC single point with band energies (80 atoms, 25 k-points, with a search for the band edges over many further k-points): 4.7 min on 16 vCPUs (Intel Xeon).", "Together these used 3.6 vCPU-hours.", "Of these, the runs added for a study of the band edges with spin–orbit coupling (methods run: r²SCAN, r²SCAN+SOC) used 2.1 vCPU-hours.", "A calculation may also rest on runs that weren't added for it."]}}